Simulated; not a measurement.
{"formula": "Ba(AsF6)(BF4)", "space_group": "Pnma", "property": "band gap under pressure", "method": {"name": "r²SCAN, from cells of slightly less and more volume with the shape and atoms relaxed, at 0 K", "program": "dft", "known_error": "In our tests of r²SCAN on nine mostly stiff crystals without moments, the gap's dE/d ln V was on average 1.0 eV from the measured one and its dE/dP 7 meV per GPa, though a soft crystal's error per GPa can be many times that."}, "notes": ["The remaining notes are on the crystal's structure and ground state.", "The gap of a halide in r²SCAN is typically 25 to 35% too narrow, by our tests."], "caution": "Some of these results are doubtful; see the notes after them.", "structure": {"cell": {"a": 10.519, "b": 6.346, "c": 11.949}, "sites": [["Ba", "4c", 0.2372, 0.25, 0.1105], ["B", "4c", 0.3602, 0.25, 0.4281], ["As", "4c", 0.4818, 0.25, 0.8009], ["F", "4c", 0.0773, 0.25, 0.815], ["F", "4c", 0.3245, 0.25, 0.3153], ["F", "4c", 0.3864, 0.25, 0.9202], ["F", "4c", 0.4927, 0.25, 0.4353], ["F", "8d", 0.0757, 0.0552, 0.6368], ["F", "8d", 0.115, 0.5555, 0.2427], ["F", "8d", 0.1888, 0.571, 0.9807]], "relaxed_in": "r²SCAN", "starting_structure": "a calculated one from the Materials Project"}, "values": {"gap_slope_with_pressure_meV_per_GPa": null, "gap_slope_with_log_volume_eV": null, "least_direct_gap_slope_with_log_volume_eV": null, "hydrostatic_bulk_modulus_GPa": null}, "ground_state": {"method": "r²SCAN", "program": "dft", "energy_above_hull_meV_per_atom": 0, "band_gap_eV": 6.57, "magnetic_order": "none"}, "notes_on_the_results": {"notes": ["Under pressure the structure rearranges, with atoms moving by up to 0.13 Å, so the numbers that follow may be far off, and don't count as results. With 2% less and more volume (steps of 0.02 in ln V), and the shape and atoms relaxed, the pressure changes by +0.43 and −0.57 GPa, which is a bulk modulus of 25.0 GPa. Each 1% of volume changes a by 0.49%, b by 0.16% and c by 0.34%. The r²SCAN gap changes by +6 meV when squeezed and by −17 meV when stretched. Those make no single slope. The squeezed side alone gives a dE/d ln V of −0.31 eV and the stretched side −0.85, and neither counts as a result. The least direct gap changes by +6 meV when squeezed and by −17 meV when stretched. Those make no single slope. The squeezed side alone gives a dE/d ln V of −0.31 eV and the stretched side −0.85, and neither counts as a result.", "Its elastic constants didn't settle whether the structure is mechanically stable, and these results are for it with its symmetry kept."]}, "run_times": {"this_property": ["r²SCAN relaxation in a fixed cell, 8 runs (52 atoms, 54 k-points): from 41 s (3 steps) to 63 s (6 steps) on 16 vCPUs (AMD EPYC), summing to 7.1 min.", "r²SCAN single point with band energies, 3 runs (52 atoms, 12 k-points, bands at 19 k-points): 19 to 22 s each on 16 vCPUs, summing to 62 s.", "Together these used 2.2 vCPU-hours."]}}